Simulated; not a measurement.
{"formula": "Ba2CuHgO4", "space_group": "P4/mmm", "property": "altermagnetism and spin splitting", "method": {"name": "r²SCAN+U (U = 3 eV on Cu)", "program": "dft", "known_error": "Its classing of a given order agreed with a second analysis for all 137 antiferromagnets in our tests, so it is as sure as the calculated order and structure."}, "notes": ["In the calculated order, spins are opposed in all of the Cu–Cu pairs at 3.90 Å and in none at 5.52 Å. The real crystal's pattern can be another.", "The values leave out spin–orbit coupling.", "The remaining notes are on the crystal's structure and ground state.", "In our tests on ten oxides and oxychlorides of divalent Cu, the gap in r²SCAN with a U missed measured ones by 0.4 eV on average, and was from 1.0 too narrow to 0.4 too wide.", "r²SCAN+U can choose the wrong magnetic order, or give one to a crystal that really has none."], "structure": {"cell": {"a": 3.9, "c": 9.603}, "sites": [["Ba", "2g", 0, 0, 0.1956], ["Cu", "1c", 0.5, 0.5, 0], ["Hg", "1d", 0.5, 0.5, 0.5], ["O", "2f", 0, 0.5, 0], ["O", "2h", 0.5, 0.5, 0.2944]], "relaxed_in": "r²SCAN+U (U = 3 eV on Cu)", "starting_structure": "a calculated one from the Materials Project"}, "values": {"is_altermagnet": false, "largest_spin_moment_within_a_sphere_μB": 0.56}, "ground_state": {"method": "r²SCAN+U", "program": "dft", "energy_above_hull_meV_per_atom": 0, "magnetic_order": "antiferromagnetic"}, "notes_on_the_results": {"notes": ["It isn't an altermagnet, since a translation takes one spin's atoms to the other's, which makes the two spins' bands the same at every k-point. None of the orders that were searched is one."]}}